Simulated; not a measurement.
{"formula": "Zr2CuGa2", "space_group": "P4/mbm", "property": "orbital make-up of the electronic states", "method": {"name": "r²SCAN, with Löwdin's projections of the states", "program": "our DFT code", "known_error": "In our tests on 61 crystals, our DFT code and VASP agreed within 0.05 eV on a centre and 1 point on a share nine times in ten, but another choice of orbitals often changes a share by 10 to 60% of itself, and typically moves a centre by 0.1 eV, or by 0.3 for an early metal's d and 0.7 for a metal's p."}, "notes": ["Our DFT code projects the states on free atoms' orbitals, made orthogonal by Löwdin's method, and our own script averages over energy, so counts and shares are approximate.", "A shell's centre is the mean energy of the middle 80% of its filled states, over all its element's atoms, and its marks are the means around their 10% and 90% points. Its count includes its share of the bonds, so a formally empty shell has one too.", "Energies are from the Fermi level, and states are counted down to −12 eV, or −17 for Zr 4d, Ga 4s and Ga 4p. A shell may have gaps between its marks, so its centre is a mean and needn't be a level. Weight in a distant band can pull a mark far out, and the centre too.", "Densities of states are of both spins, and are converged to about 5%, except beside narrow peaks and in dips. Those at the Fermi level are averaged over about 0.1 eV, so beside a steep edge they take in its tail.", "The rest of the states lies in shells that aren't named, such as most elements' outer s, or in no orbital, as between the atoms. Most metals' empty p shells aren't projected on, so their neighbours' counts and shares take in part of that weight."], "structure": {"cell": {"a": 6.453, "c": 4.223}, "sites": [["Zr", "4g", 0.1682, 0.6682, 0], ["Cu", "2b", 0, 0, 0.5], ["Ga", "4h", 0.3615, 0.8615, 0.5]], "relaxed_in": "r²SCAN", "starting_structure": "a calculated one from the Alexandria database"}, "values": {"filled_shells": {"Zr 4d": {"electrons_per_atom": 3.1, "centre_eV": -1.95, "lower_mark_eV": -5.5, "upper_mark_eV": -0.4}, "Cu 3d": {"electrons_per_atom": 9.6, "centre_eV": -3.31, "lower_mark_eV": -4.0, "upper_mark_eV": -2.5}, "Ga 4s": {"electrons_per_atom": 1.1, "centre_eV": -6.93, "lower_mark_eV": -9.0, "upper_mark_eV": -2.9}, "Ga 4p": {"electrons_per_atom": 2.5, "centre_eV": -2.84, "lower_mark_eV": -6.5, "upper_mark_eV": -0.9}}, "states_at_the_fermi_level_per_eV_per_atom": 0.39, "mean_states_per_eV_per_atom_in_ranges_from_the_fermi_level": {"−1.5 to 0 eV": 0.6, "−0.3 to 0 eV": 0.48, "0 to 0.3 eV": 0.5, "0 to 1.5 eV": 0.55}, "shares_at_the_fermi_level_percent": {"Zr 4d": 64, "Ga 4p": 21, "Cu 3d": 7, "Ga 4s": 2, "the rest": 6}, "states_at_the_fermi_level_per_eV_per_atom_of_its_element": {"Zr 4d": 0.63, "Cu 3d": 0.13, "Ga 4s": 0.022, "Ga 4p": 0.21}}, "ground_state": {"method": "r²SCAN", "program": "our DFT code", "energy_above_hull_meV_per_atom": 70, "magnetic_order": "none"}, "notes_on_the_results": {"notes": ["Within 1.5 eV of the Fermi level the density of states, per eV and atom and averaged over about 0.1 eV, is highest (0.95) at the lower end of that range. Within 1.5 eV of the Fermi level it is lowest (0.33) at −0.55 eV.", "The remaining notes are on the crystal's structure and ground state.", "Another structure of this formula, one from Alexandria in space group C2/m, lies 64 meV per atom below the crystal."]}, "run_times": {"this_property": ["Our DFT code, r²SCAN single point with density of states (10 atoms, 324 k-points, 1,600-point k-mesh for the density of states): 37 s on 16 vCPUs (Intel Xeon)."]}}